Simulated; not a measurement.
{"material": "amorphous SiO₂/largely crystalline HfO₂ with an oxide layer of 50% Be and 50% V, at 10.9×10¹⁴ cations/cm²", "family": "thinner and thicker dipole layers between amorphous silica and largely crystalline hafnia", "design": {"dopant": "V", "codopant": "Be", "share": 50, "cations": 12}, "added_cations_1e14_per_cm2": {"Be": 5.44, "V": 5.44}, "method": "Learned potentials made this structure. NEP89 quenched the two films, and PET-MAD relaxed them, and then, with every mass set to 25 u, melted the middle of the stack at 5000 K, held it at 3200 K for 4.5 ps, cooled it to 1400 K in 9 ps and then to 100 K, and relaxed it. r²SCAN at 500 eV (PAW, Γ point, dipole correction) then relaxed it for up to 12 steps, towards 0.12 eV/Å. Atoms tagged 0 stayed where the potentials put them, and those tagged 2 moved as one body. The undoped stacks' and crystalline oxides' values were calculated beforehand in the DFT code, with the same PAW files. A threshold shift is the vacuum step of a blank, which is the same stack with a layer of HfO₂, less this stack's. The blank's layer has as many cations as this one. What HSE06 adds to the blank is taken from a blank with eight. No cell was tested for whether bonds still join the silica to the hafnia.", "check_against_measurements": "At this dose the method failed its check. With La, Al and Y, mean shifts from the blank were 0.37 V off, where predicting no shift gives 0.29, though the three came out in the measured order. From the stack with no layer, which wasn't the check's zero, they were 0.20 V off. The measured values were interpolated or scaled from other doses, and the other elements and quantities are unchecked at this one. No measured shift was compared for Be. No measured shift was compared for V.", "limits": "There is no silicon channel, gate metal or fixed charge, and the layer was put at the interface by hand. The potentials have no explicit long-range electrostatics. PET-MAD's energies favour large dipoles more than r²SCAN's do, so it probably exaggerates differences between layers. The slab's free faces can set its gap. The melt's height is fixed by an assumed volume for each oxide, which the added thickness mostly repeats.", "note": "This is one small glass. Its step scatters from glass to glass by 0.6 to 1.2 V, depending on the layer, so only the mean of many is a prediction. A state's shares are as the DFT code divides it among the atoms, and another division would give other shares.", "zero_of_the_shifts": "The blank only adds HfO₂ to HfO₂, which should shift nothing, yet its vacuum step lies 0.41 ± 0.05 V from that of the stack with no layer, for an unknown cause. So the zero of these shifts is unsure by about that much, and those from the blank were mostly more negative than the measured ones. This layer's mean shift is negative from the blank and positive from the stack with no layer, so the calculation doesn't show which way it moves a threshold.", "threshold_shift_of_all_cells_V": {"mean": -0.042, "standard_error": 0.078, "cells": 124, "mean_from_the_stack_with_no_layer": 0.357}, "r2SCAN": {"vacuum_step_hafnia_less_silica_eV": -2.048, "slab_gap_eV": 1.055, "highest_filled_state_shares": {"O": 0.9, "Si": 0.01, "Hf": 0.0, "Be": 0.09, "V": 0.01}, "lowest_empty_state_shares": {"O": 0.21, "Si": 0.0, "Hf": 0.01, "Be": 0.0, "V": 0.78}, "threshold_shift_V": 0.066, "largest_force_left_eV_per_angstrom": 0.083, "dopants": {"Be": {"effective_coordination_number": 2.93, "oxygen_bond_angstrom": 1.549, "share_of_its_oxygens_on_Si": 0.47, "share_of_its_oxygens_on_Hf": 0.27}, "V": {"effective_coordination_number": 3.8, "oxygen_bond_angstrom": 1.729, "share_of_its_oxygens_on_Si": 0.1, "share_of_its_oxygens_on_Hf": 0.45}}, "Si_O_Si_bridges": 44, "oxygens_on_one_Si": 8, "O_O_bonds": 0}, "structure_from_the_learned_potentials": {"cell_angstrom": [10.5, 10.5, 30.0], "elements": "O O O O Si O Si O O O O O Si O O Si Si Si O Si Si O O O Si O Si O O Si O O O Si O O O O O Si Si O O Si O O O O O Si Si O O O O O O Si Si O Si O O O Si Si O O Si O O Si O O Hf Hf O O O O O O O O O Hf Hf O Hf O Hf Hf Hf Hf O O Hf O Hf O O O O O O O O Hf Hf O Hf Hf Hf O O O Hf O O O O O O Hf O Hf O O O O O O Hf Hf O O O Hf O O O O Hf Hf Be V Be O Be Be V O O Be O O O Be O V O O V O O O V O O O O O V O O O O", "tags": "101100001101111010111001000011101101111100010001011101000000111001010010112112121122211212111222212212111212222211222221211211111212212111122212111111111111111111111111111111111", "positions_angstrom": [[3.602, 8.99, 9.037], [8.443, 6.073, 7.859], [6.367, 5.734, 12.339], [5.333, 10.474, 11.933], [9.724, 2.888, 8.34], [2.887, 0.908, 8.045], [4.263, 3.494, 7.013], [10.034, 6.24, 5.849], [1.169, 9.553, 9.758], [3.269, 0.975, 13.235], [4.219, 4.968, 6.346], [10.173, 6.708, 10.071], [4.6, 3.073, 10.063], [4.77, 7.037, 10.577], [1.161, 5.226, 11.764], [7.697, 0.242, 5.87], [0.427, 2.44, 13.544], [8.454, 5.959, 6.226], [7.724, 1.098, 11.563], [2.298, 4.849, 12.841], [5.044, 5.662, 11.41], [3.634, 6.554, 8.208], [2.22, 6.694, 6.043], [10.138, 2.209, 12.153], [1.938, 1.7, 6.958], [7.77, 4.581, 5.636], [6.352, 8.117, 6.13], [4.83, 7.526, 5.986], [7.908, 5.625, 10.257], [6.352, 0.608, 10.838], [8.071, 3.668, 11.829], [3.028, 2.708, 6.257], [8.929, 8.859, 9.106], [9.151, 5.7, 9.261], [8.655, 2.882, 7.153], [9.159, 2.132, 9.685], [0.863, 1.081, 14.184], [3.765, 5.321, 12.381], [3.552, 2.899, 11.246], [8.772, 2.31, 11.28], [7.491, 9.409, 8.513], [9.236, 10.458, 5.427], [0.541, 7.594, 7.944], [2.627, 10.276, 9.293], [6.641, 9.567, 5.398], [3.904, 3.24, 8.605], [10.012, 4.357, 8.975], [6.666, 9.921, 9.788], [6.643, 8.289, 7.713], [3.583, 7.446, 9.55], [7.863, 5.287, 11.85], [3.093, 0.443, 10.677], [7.672, 0.173, 7.504], [0.581, 7.694, 12.392], [0.144, 10.117, 7.711], [0.609, 8.67, 5.543], [5.844, 3.1, 6.842], [0.024, 8.908, 8.792], [0.727, 7.261, 6.344], [7.322, 1.73, 5.318], [0.896, 6.684, 11.114], [1.933, 3.243, 13.148], [2.22, 7.096, 10.335], [1.306, 0.767, 5.786], [0.179, 10.134, 6.081], [3.719, 10.375, 12.087], [0.671, 2.4, 7.759], [8.959, 6.094, 12.669], [3.73, 6.478, 6.61], [7.495, 7.1, 5.584], [5.703, 1.874, 10.051], [7.357, 3.101, 6.224], [6.136, 4.722, 16.652], [2.359, 9.078, 20.669], [7.455, 7.105, 24.254], [1.267, 3.621, 20.643], [1.934, 8.226, 14.601], [8.603, 1.855, 24.682], [5.095, 1.92, 21.069], [8.929, 3.606, 22.869], [7.668, 5.297, 20.792], [10.37, 8.831, 20.988], [3.352, 5.351, 24.679], [0.955, 3.602, 22.676], [0.916, 8.854, 24.634], [1.089, 0.186, 20.548], [9.195, 2.016, 19.142], [8.604, 8.853, 24.682], [6.589, 3.533, 20.546], [6.203, 3.607, 22.669], [3.584, 9.061, 19.023], [3.8, 1.91, 19.492], [1.366, 7.171, 20.621], [7.455, 3.605, 24.255], [3.358, 8.858, 24.678], [6.162, 8.856, 24.623], [4.794, 8.857, 23.149], [10.437, 3.647, 19.181], [10.046, 8.855, 23.16], [3.357, 1.855, 24.678], [7.399, 7.269, 16.194], [3.674, 3.605, 22.861], [7.696, 8.812, 20.864], [9.687, 8.541, 17.154], [2.989, 7.122, 19.285], [3.679, 7.106, 22.869], [2.355, 1.819, 20.926], [4.794, 1.857, 23.148], [7.458, 0.104, 24.255], [0.913, 1.856, 24.637], [10.046, 1.856, 23.161], [2.208, 3.604, 24.259], [6.453, 10.442, 20.561], [10.068, 0.134, 19.118], [8.927, 7.108, 22.864], [6.158, 5.356, 24.626], [2.208, 7.105, 24.259], [6.205, 7.104, 22.667], [0.957, 7.108, 22.675], [5.147, 5.291, 20.957], [3.678, 0.108, 22.862], [2.363, 5.362, 20.913], [5.044, 9.233, 17.258], [2.212, 0.105, 24.26], [2.485, 0.455, 18.807], [6.569, 7.048, 20.493], [5.42, 1.638, 16.691], [10.311, 1.888, 21.003], [7.441, 1.53, 17.925], [0.91, 5.359, 24.627], [9.439, 4.926, 17.042], [8.6, 5.358, 24.678], [4.791, 5.355, 23.151], [3.802, 5.302, 19.439], [6.162, 1.858, 24.622], [5.107, 8.722, 20.754], [10.348, 5.463, 20.98], [9.176, 5.346, 19.257], [8.049, 7.037, 19.049], [8.93, 0.105, 22.869], [0.956, 0.104, 22.679], [6.205, 0.104, 22.669], [9.136, 8.745, 19.292], [10.042, 5.358, 23.154], [0.776, 7.843, 17.538], [6.279, 10.357, 17.312], [9.668, 7.303, 13.181], [2.639, 0.533, 16.045], [2.295, 0.762, 14.639], [3.007, 2.281, 12.457], [6.487, 2.81, 17.242], [0.158, 7.168, 18.97], [3.075, 8.967, 12.411], [1.842, 8.432, 13.058], [5.459, 6.593, 18.65], [4.258, 6.959, 15.682], [7.898, 3.733, 18.898], [2.124, 10.411, 17.244], [7.621, 1.687, 20.523], [2.474, 6.862, 15.384], [9.22, 8.177, 14.387], [1.949, 8.921, 17.712], [8.452, 8.442, 15.876], [7.334, 9.944, 16.015], [2.729, 3.591, 19.155], [5.351, 3.326, 18.875], [9.36, 3.518, 16.131], [7.675, 3.066, 15.906], [1.432, 6.668, 16.655], [5.315, 4.499, 10.332], [10.19, 3.493, 14.55], [2.088, 5.54, 14.292], [5.146, 6.024, 16.958], [7.304, 9.725, 18.648], [9.856, 2.261, 17.106], [3.784, 5.172, 17.358], [5.039, 0.281, 19.111]]}, "structure_after_r2SCAN": {"cell_angstrom": [10.5, 10.5, 30.0], "elements": "O O O O Si O Si O O O O O Si O O Si Si Si O Si Si O O O Si O Si O O Si O O O Si O O O O O Si Si O O Si O O O O O Si Si O O O O O O Si Si O Si O O O Si Si O O Si O O Si O O Hf Hf O O O O O O O O O Hf Hf O Hf O Hf Hf Hf Hf O O Hf O Hf O O O O O O O O Hf Hf O Hf Hf Hf O O O Hf O O O O O O Hf O Hf O O O O O O Hf Hf O O O Hf O O O O Hf Hf Be V Be O Be Be V O O Be O O O Be O V O O V O O O V O O O O O V O O O O", "tags": "101100001101111010111001000011101101111100010001011101000000111001010010112112121122211212111222212212111212222211222221211211111212212111122212111111111111111111111111111111111", "positions_angstrom": [[3.618, 8.995, 9.033], [8.443, 6.073, 7.859], [6.394, 5.707, 12.331], [5.341, 10.44, 11.924], [9.724, 2.888, 8.34], [2.887, 0.908, 8.045], [4.263, 3.494, 7.013], [10.034, 6.24, 5.849], [1.175, 9.552, 9.756], [3.288, 0.94, 13.211], [4.219, 4.968, 6.346], [10.181, 6.704, 10.061], [4.626, 3.065, 10.048], [4.802, 7.03, 10.561], [1.208, 5.153, 11.645], [7.697, 0.242, 5.87], [0.455, 2.383, 13.467], [8.454, 5.959, 6.226], [7.733, 1.054, 11.558], [2.33, 4.78, 12.735], [5.083, 5.652, 11.385], [3.634, 6.554, 8.208], [2.22, 6.694, 6.043], [10.155, 2.152, 12.09], [1.938, 1.7, 6.958], [7.77, 4.581, 5.636], [6.352, 8.117, 6.13], [4.83, 7.526, 5.986], [7.923, 5.619, 10.263], [6.356, 0.582, 10.833], [8.064, 3.618, 11.8], [3.028, 2.708, 6.257], [8.928, 8.855, 9.101], [9.153, 5.698, 9.253], [8.655, 2.882, 7.153], [9.146, 2.112, 9.661], [0.886, 1.037, 14.133], [3.798, 5.306, 12.345], [3.59, 2.898, 11.24], [8.77, 2.268, 11.251], [7.491, 9.409, 8.513], [9.236, 10.458, 5.427], [0.541, 7.594, 7.944], [2.63, 10.273, 9.284], [6.641, 9.567, 5.398], [3.904, 3.24, 8.605], [10.012, 4.357, 8.975], [6.657, 9.897, 9.786], [6.643, 8.289, 7.713], [3.61, 7.45, 9.54], [7.884, 5.239, 11.844], [3.107, 0.437, 10.669], [7.672, 0.173, 7.504], [0.623, 7.604, 12.375], [0.144, 10.117, 7.711], [0.609, 8.67, 5.543], [5.844, 3.1, 6.842], [0.024, 8.908, 8.792], [0.727, 7.261, 6.344], [7.322, 1.73, 5.318], [0.928, 6.638, 11.065], [1.946, 3.182, 13.075], [2.247, 7.101, 10.318], [1.306, 0.767, 5.786], [0.179, 10.134, 6.081], [3.73, 10.336, 12.067], [0.671, 2.4, 7.759], [9.01, 5.982, 12.681], [3.73, 6.478, 6.61], [7.495, 7.1, 5.584], [5.713, 1.852, 10.046], [7.357, 3.101, 6.224], [6.195, 4.538, 16.507], [2.478, 8.915, 20.551], [7.588, 6.928, 24.123], [1.375, 3.457, 20.509], [2.003, 8.132, 14.569], [8.736, 1.678, 24.55], [5.204, 1.767, 20.936], [9.062, 3.43, 22.738], [7.78, 5.128, 20.671], [10.489, 8.661, 20.863], [3.486, 5.175, 24.548], [1.088, 3.426, 22.545], [1.049, 8.678, 24.503], [1.206, 0.018, 20.415], [9.293, 1.841, 19.013], [8.737, 8.676, 24.551], [6.692, 3.367, 20.413], [6.337, 3.43, 22.538], [3.689, 8.891, 18.897], [3.899, 1.746, 19.368], [1.481, 7.006, 20.491], [7.588, 3.428, 24.124], [3.492, 8.682, 24.547], [6.296, 8.68, 24.492], [4.928, 8.68, 23.017], [10.529, 3.473, 19.062], [10.18, 8.679, 23.028], [3.491, 1.679, 24.547], [7.447, 7.124, 16.084], [3.808, 3.428, 22.73], [7.813, 8.65, 20.754], [9.761, 8.37, 17.058], [3.102, 6.961, 19.165], [3.812, 6.929, 22.738], [2.468, 1.65, 20.808], [4.927, 1.68, 23.017], [7.591, -0.073, 24.124], [1.047, 1.68, 24.505], [10.179, 1.679, 23.03], [2.341, 3.427, 24.128], [6.573, 10.272, 20.427], [10.174, -0.031, 18.989], [9.06, 6.932, 22.732], [6.291, 5.179, 24.495], [2.341, 6.928, 24.128], [6.338, 6.927, 22.536], [1.09, 6.931, 22.544], [5.259, 5.112, 20.824], [3.811, -0.069, 22.731], [2.477, 5.196, 20.782], [5.15, 9.049, 17.154], [2.346, -0.072, 24.129], [2.586, 0.293, 18.693], [6.683, 6.88, 20.364], [5.501, 1.46, 16.543], [10.426, 1.716, 20.87], [7.494, 1.356, 17.825], [1.044, 5.183, 24.496], [9.495, 4.794, 16.95], [8.734, 5.181, 24.547], [4.925, 5.178, 23.019], [3.906, 5.142, 19.307], [6.295, 1.681, 24.491], [5.225, 8.543, 20.618], [10.47, 5.289, 20.854], [9.273, 5.178, 19.136], [8.155, 6.875, 18.936], [9.064, -0.072, 22.738], [1.09, -0.073, 22.548], [6.339, -0.072, 22.538], [9.239, 8.583, 19.173], [10.175, 5.182, 23.023], [0.856, 7.687, 17.43], [6.357, 10.203, 17.203], [9.726, 7.2, 13.14], [2.691, 0.413, 15.963], [2.316, 0.709, 14.583], [3.03, 2.231, 12.414], [6.557, 2.637, 17.11], [0.265, 7.0, 18.858], [3.076, 8.934, 12.379], [1.871, 8.356, 13.034], [5.576, 6.406, 18.513], [4.324, 6.786, 15.55], [7.993, 3.558, 18.781], [2.197, 10.251, 17.144], [7.732, 1.514, 20.404], [2.533, 6.735, 15.298], [9.273, 8.109, 14.305], [2.03, 8.761, 17.61], [8.508, 8.298, 15.794], [7.431, 9.814, 15.926], [2.831, 3.423, 19.035], [5.451, 3.149, 18.735], [9.422, 3.393, 16.036], [7.75, 2.892, 15.803], [1.513, 6.5, 16.581], [5.357, 4.484, 10.31], [10.211, 3.452, 14.452], [2.076, 5.462, 14.186], [5.23, 5.859, 16.82], [7.402, 9.556, 18.543], [9.936, 2.12, 16.98], [3.857, 5.017, 17.239], [5.139, 0.113, 18.993]]}, "run_times": ["melt and quench of 2 cells with the learned potential PET-MAD, 64 runs (177 atoms): 2,160 to 5,797 s each on 4 vCPUs (AMD EPYC, Intel Xeon).", "r²SCAN relaxation, 128 runs (177 atoms): 133 to 955 s each on 16 vCPUs (AMD EPYC, Intel Xeon).", "HSE06 single point, 4 runs (177 atoms): 702 to 1,275 s each on 16 vCPUs (AMD EPYC, Intel Xeon)."]}